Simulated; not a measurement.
{"formula": "La4Sn2N", "space_group": "P2_1/m", "property": "relaxed structure and formation energy", "method": {"name": "r²SCAN", "program": "dft", "known_error": "On alloys and other crystals with few anions or none in our tests, it missed measured formation enthalpies by 0.05 eV per atom and volumes by 1.5% on average. Its competing phases and elements may have used any of our builds. Put on one zero, their energies agreed within 0.13 meV per atom in nine of ten, but about one magnetic run in fifty ended in another state."}, "notes": ["A learned potential took the relaxation's first steps, and DFT finished it. No distortion of lower symmetry was looked for, except any that an order of spins or orbitals brings, so the crystal may be unstable against one.", "The values with spin–orbit coupling rest on a further run, with no atom moved and the spins started along c. All the others leave it out.", "The hull is built from a list of measured and predicted phases of these elements, in the same method. Most of those were relaxed by a learned potential and then loosely by DFT, which in a few left the potential's cell as it was.", "The states at the Fermi level are averaged over about 0.1 eV.", "A label such as La1 counts that element's sites, in the structure's order.", "The formation energy is relative to double hcp La, grey Sn and N₂ molecules.", "Our list of phases has no other structure of this formula, so none was compared."], "caution": "Some of these results are doubtful; see the notes after them.", "structure": {"cell": {"a": 6.916, "b": 7.048, "c": 9.72, "beta": 110.83}, "sites": [["La", "2e", 0.1806, 0.25, 0.0491], ["La", "2e", 0.7244, 0.25, 0.6533], ["La", "4f", 0.2363, 0.5034, 0.7211], ["Sn", "2e", 0.2321, 0.25, 0.4104], ["Sn", "2e", 0.6591, 0.25, 0.9636], ["N", "2e", 0.0828, 0.25, 0.7907]], "relaxed_in": "r²SCAN", "before_relaxation": {"source": "a calculated one from the Alexandria database", "space_group": "P2_1/m", "cell": {"a": 6.845, "b": 7.037, "c": 9.713, "beta": 110.01}, "sites": [["La", "2e", 0.1798, 0.25, 0.0481], ["La", "2e", 0.7274, 0.25, 0.6557], ["La", "4f", 0.2411, 0.5041, 0.7208], ["Sn", "2e", 0.2323, 0.25, 0.4103], ["Sn", "2e", 0.6565, 0.25, 0.9648], ["N", "2e", 0.0853, 0.25, 0.7898]]}}, "values": {"formation_energy_eV_per_atom": -1.062, "energy_above_hull_meV_per_atom": 34, "cohesive_energy_eV_per_atom": 4.92, "band_gap_eV": 0.0, "states_at_fermi_level_per_eV_per_atom": 0.21, "unenhanced_sommerfeld_coefficient_mJ_per_K2_per_mol_of_atoms": 0.5, "density_g_per_cm3": 6.05, "volume_Å3_per_atom": 31.63, "magnetic_order": "ferromagnetic", "kind_of_order_is_decided_in_this_method": false, "net_moment_μB_per_formula_unit": 0.86, "formation_energy_with_spin_orbit_eV_per_atom": -1.065, "band_gap_with_spin_orbit_eV": 0.0, "states_at_fermi_level_with_spin_orbit_per_eV_per_atom": 0.21, "dimensions_of_bonding": 3, "is_polar": false, "nearest_neighbours_Å": {"La–N": 2.3, "La–Sn": 3.21}, "neighbours": {"La1": "1 N at 2.36 Å, 5 Sn (2 at 3.40, 1 at 3.69 and 2 at 3.71 Å) and 3 La (2 at 3.79 and 1 at 4.02 Å)", "La2": "1 N at 2.36 Å, 4 Sn (1 at 3.21, 1 at 3.38 and 2 at 3.61 Å) and 7 La at 3.81 to 4.13 Å", "La3": "1 N at 2.30 Å, 4 Sn at 3.37 to 3.52 Å and 4 La at 3.48 to 3.81 Å", "Sn1": "8 La at 3.38 to 3.61 Å", "Sn2": "9 La at 3.21 to 3.71 Å", "N": "4 La (2 at 2.30 and 2 at 2.36 Å) [NLa₄ tetrahedron, angles 102 to 117°]"}, "lowest_mixture_of_other_formulas": [{"formula": "La6Sn3N2", "space_group": "I4/mmm", "share_of_atoms": 0.393, "formation_energy_eV_per_atom": -1.158, "structure_is_from": "Alexandria"}, {"formula": "La3SnN", "space_group": "Pm-3m", "share_of_atoms": 0.357, "formation_energy_eV_per_atom": -1.145, "structure_is_from": "the Materials Project"}, {"formula": "La4Sn3", "space_group": "I-43d", "share_of_atoms": 0.25, "formation_energy_eV_per_atom": -0.931, "structure_is_by_analogy": true}], "energy_above_that_mixture_meV_per_atom": 34}, "notes_on_the_results": {"notes": ["The magnetic order is undecided, since a rougher run with opposed spins, which are slight within the atomic spheres, ended near or below parallel spins and wasn't followed up. DFT often gives a metal weak moments that the real one lacks, so this one's may not be real.", "It has no gap, as the valence and conduction bands overlap, by at least 0.46 eV.", "With spin–orbit coupling it has no gap, as the valence and conduction bands, of both spins together, overlap by at least 0.22 eV. Without it there is none, as they overlap by at least 0.21 eV. The two overlaps come from different k-points, so a change in them needn't all be the coupling's."]}, "run_times": {"relaxation_and_ground_state": ["The learned potential PET-MAD, first guess at the structure, which DFT may not use (14 atoms): 11 s on 4 vCPUs (Intel Xeon).", "r²SCAN single point, 2 runs (14 atoms): 30 s (72 k-points, light settings) and 57 s (24 k-points, spin-polarised) on 4 vCPUs (Intel Xeon).", "r²SCAN single point, 11 runs: from 17 s (14 atoms, 72 k-points, spin-polarised, light settings) to 53 s (14 atoms, 192 k-points, spin-polarised) on 16 vCPUs, summing to 6.2 min.", "r²SCAN relaxation, 2 runs (14 atoms, 90 k-points): 23 s (5 steps) and 2.3 min (spin-polarised, 7 steps) on 16 vCPUs (Intel Xeon).", "r²SCAN single point with band energies, 3 runs (14 atoms, 192 k-points, spin-polarised): from 51 s (bands at 27 k-points) to 2.3 min (bands at 164 k-points) on 16 vCPUs (Intel Xeon), summing to 4.7 min.", "r²SCAN single point with density of states (14 atoms, 54 k-points, 432-point k-mesh for the density of states, spin-polarised): 61 s on 16 vCPUs (Intel Xeon).", "r²SCAN+SOC single point with density of states (14 atoms, 54 k-points, 432-point k-mesh for the density of states): 3.0 min on 16 vCPUs (Intel Xeon).", "r²SCAN+SOC single point with band energies (14 atoms, 54 k-points, bands at 21 k-points): 79 s on 16 vCPUs (Intel Xeon).", "Together these used 5.2 vCPU-hours."]}}